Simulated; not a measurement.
{"formula": "Ca2RhPt3Ga4", "space_group": "P-4m2", "property": "orbital make-up of the electronic states", "method": {"name": "r²SCAN, with Löwdin's projections of the states", "program": "our DFT code", "known_error": "In our tests on 61 crystals, our DFT code and VASP agreed within 0.05 eV on a centre and 1 point on a share nine times in ten, but another choice of orbitals often changes a share by 10 to 60% of itself, and typically moves a centre by 0.1 eV, or by 0.3 for an early metal's d and 0.7 for a metal's p."}, "notes": ["Our DFT code projects the states on free atoms' orbitals, made orthogonal by Löwdin's method, and our own script averages over energy, so counts and shares are approximate.", "A shell's centre is the mean energy of the middle 80% of its filled states, over all its element's atoms, and its marks are the means around their 10% and 90% points. Its count includes its share of the bonds, so a formally empty shell has one too.", "Energies are from the Fermi level, and states are counted down to −12 eV, or −17 for Ga 4s and Ga 4p. A shell may have gaps between its marks, so its centre is a mean and needn't be a level. Weight in a distant band can pull a mark far out, and the centre too.", "Densities of states are of both spins, and are converged to about 5%, except beside narrow peaks and in dips. Those at the Fermi level are averaged over about 0.1 eV, so beside a steep edge they take in its tail.", "The rest of the states lies in shells that aren't named, such as most elements' outer s, or in no orbital, as between the atoms. Most metals' empty p shells aren't projected on, so their neighbours' counts and shares take in part of that weight.", "The empty d shell of Ca is projected on for the shares, and not for the counts.", "The d shell of Ca is wide enough to take in part of the neighbours' states, so its weight at the Fermi level can be too high.", "These states are calculated without spin–orbit coupling, which would split Pt 5d."], "structure": {"cell": {"a": 4.227, "c": 10.364}, "sites": [["Ca", "2g", 0, 0.5, 0.2431], ["Rh", "1a", 0, 0, 0], ["Pt", "1b", 0.5, 0.5, 0], ["Pt", "2g", 0, 0.5, 0.6347], ["Ga", "1c", 0.5, 0.5, 0.5], ["Ga", "1d", 0, 0, 0.5], ["Ga", "2g", 0, 0.5, 0.8739]], "relaxed_in": "r²SCAN", "starting_structure": "a calculated one from the Alexandria database"}, "values": {"filled_shells": {"Rh 4d": {"electrons_per_atom": 8.5, "centre_eV": -2.38, "lower_mark_eV": -4.5, "upper_mark_eV": -1.3}, "Pt 5d": {"electrons_per_atom": 9.1, "centre_eV": -3.72, "lower_mark_eV": -5.3, "upper_mark_eV": -2.2}, "Ga 4s": {"electrons_per_atom": 1.3, "centre_eV": -6.87, "lower_mark_eV": -9.2, "upper_mark_eV": -1.6}, "Ga 4p": {"electrons_per_atom": 2.3, "centre_eV": -3.47, "lower_mark_eV": -6.8, "upper_mark_eV": -0.6}}, "states_at_the_fermi_level_per_eV_per_atom": 0.36, "mean_states_per_eV_per_atom_in_ranges_from_the_fermi_level": {"−1.5 to 0 eV": 0.38, "−0.3 to 0 eV": 0.36, "0 to 0.3 eV": 0.36, "0 to 1.5 eV": 0.42}, "shares_at_the_fermi_level_percent": {"Ga 4p": 43, "Pt 5d": 16, "Ca 3d": 15, "Rh 4d": 8, "Ga 4s": 7, "the rest": 10}, "states_at_the_fermi_level_per_eV_per_atom_of_its_element": {"Ca 3d": 0.27, "Rh 4d": 0.29, "Pt 5d": 0.2, "Ga 4s": 0.065, "Ga 4p": 0.39}}, "ground_state": {"method": "r²SCAN", "program": "our DFT code", "energy_above_hull_meV_per_atom": 0, "magnetic_order": "none"}, "notes_on_the_results": {"notes": ["Within 1.5 eV of the Fermi level the density of states, per eV and atom and averaged over about 0.1 eV, is highest (0.55) at the lower end of that range. Within 1.5 eV of the Fermi level it is lowest (0.34) at −0.80 eV."]}, "run_times": {"this_property": ["Our DFT code, r²SCAN single point with density of states, 2 runs (10 atoms, 324 k-points, 1,792-point k-mesh for the density of states): 31 to 34 s each on 16 vCPUs (AMD EPYC).", "Of these, the runs added for the analysis of the shells (methods run: r²SCAN) used 8.3 vCPU-minutes.", "Of these, the runs added for the analysis of the Fermi level (methods run: r²SCAN) used 9.1 vCPU-minutes.", "A calculation may also rest on runs that weren't added for it."]}}